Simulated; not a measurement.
{"formula": "CuHg2GaS4", "space_group": "I-4", "property": "relaxed structure and formation energy", "method": {"name": "r²SCAN", "program": "dft", "known_error": "On compounds other than oxides and halides in our tests, it missed measured formation enthalpies by 0.06 eV per atom and volumes by 1.6% on average. Its competing phases and elements may have used one too. Put on one zero, their energies agreed within 0.13 meV per atom in nine of ten, but about one magnetic run in fifty ended in another state."}, "notes": ["A learned potential took the relaxation's first steps, and DFT finished it. No distortion of lower symmetry was looked for, except any that an order of spins or orbitals brings, so the crystal may be unstable against one.", "The values with spin–orbit coupling rest on a further run, with no atom moved. All the others leave it out.", "The hull is built from a list of measured and predicted phases of these elements, in the same method. Most of those were relaxed by a learned potential and then loosely by DFT, which in a few left the potential's cell as it was.", "In our tests the cohesive energies of 22 transition metals missed by 0.4 eV per atom on average, and a compound carries its elements' errors in proportion.", "A label such as Hg1 counts that element's sites, in the structure's order.", "Our list of phases has no other structure of this formula, so none was compared.", "r²SCAN puts Cu's and Ag's filled d levels too high, so such a compound's gap is typically 0.6 to 1.1 eV too narrow, and can close."], "caution": "Some of these results are doubtful; see the notes after them.", "values": {"formation_energy_eV_per_atom": -0.459, "energy_above_hull_meV_per_atom": 17, "cohesive_energy_eV_per_atom": 2.89, "band_gap_eV": 0.18, "gap_is_direct": true, "least_direct_gap_eV": 0.18, "density_g_per_cm3": 6.26, "volume_Å3_per_atom": 21.98, "magnetic_order": "none", "formation_energy_with_spin_orbit_eV_per_atom": -0.466, "band_gap_with_spin_orbit_eV": 0.14, "least_direct_gap_with_spin_orbit_eV": 0.14, "dimensions_of_bonding": 3, "is_polar": false, "nearest_neighbours_Å": {"Cu–S": 2.29, "Ga–S": 2.3, "Hg–S": 2.57}, "neighbours": {"Cu": "4 S at 2.29 Å [CuS₄ tetrahedron]", "Hg1": "4 S at 2.57 Å [HgS₄ tetrahedron, angles 106 to 116°]", "Hg2": "4 S at 2.58 Å [HgS₄ tetrahedron, angles 107 to 115°]", "Ga": "4 S at 2.30 Å [GaS₄ tetrahedron]", "S": "1 Cu at 2.29 Å, 1 Ga at 2.30 Å and 2 Hg at 2.57 and 2.58 Å"}, "shortest_distances_of_other_pairs_Å": {"Cu–Hg": 3.94, "Cu–Ga": 3.94, "Hg–Hg": 3.94, "Hg–Ga": 3.94}, "lowest_mixture_of_other_formulas": [{"formula": "HgS", "space_group": "P3_221", "share_of_atoms": 0.5, "formation_energy_eV_per_atom": -0.24, "structure_is_from": "the Materials Project"}, {"formula": "CuGaS2", "space_group": "I-42d", "share_of_atoms": 0.5, "formation_energy_eV_per_atom": -0.712, "structure_is_from": "the Materials Project"}], "energy_above_that_mixture_meV_per_atom": 17}, "structure": {"cell": {"a": 5.661, "c": 10.972}, "sites": [["Cu", "2a", 0, 0, 0], ["Hg", "2b", 0, 0, 0.5], ["Hg", "2c", 0, 0.5, 0.25], ["Ga", "2d", 0, 0.5, 0.75], ["S", "8g", 0.2075, 0.2506, 0.8758]], "relaxed_in": "r²SCAN", "before_relaxation": {"source": "a calculated one from the Alexandria database", "space_group": "I-4", "cell": {"a": 5.723, "c": 11.121}, "sites": [["Cu", "2a", 0, 0, 0], ["Hg", "2b", 0, 0, 0.5], ["Hg", "2c", 0, 0.5, 0.25], ["Ga", "2d", 0, 0.5, 0.75], ["S", "8g", 0.207, 0.2499, 0.8762]]}}, "notes_on_the_results": {"notes": ["With a gap as narrow as this crystal's, r²SCAN can put the wrong valley lowest, as it does in Ge.", "Through its 4 S, Cu shares corners with 8 Hg and 4 Ga. Through its 4 S, each Hg shares corners with 4 Cu, 4 Hg (Hg–S–Hg 100°) and 4 Ga. Through its 4 S, Ga shares corners with 4 Cu and 8 Hg.", "The formation energy is relative to fcc Cu, solid Hg, α-Ga and orthorhombic S₈.", "No moments survive from a start with parallel spins.", "The band gap is direct, at Γ.", "Spin–orbit coupling changes the gap by at most a third, and on average narrows the direct gaps by under a third of the least one, so the bands are taken not to be inverted by it."]}, "run_times": {"relaxation_and_ground_state": ["The learned potential PET-MAD, first guess at the structure, which DFT may not use (8 atoms): 11 s on 4 vCPUs (AMD EPYC).", "r²SCAN single point, 6 runs (8 atoms): from 4 s (75 k-points, light settings) to 16 s (245 k-points) on 4 vCPUs (AMD EPYC), summing to 51 s.", "r²SCAN relaxation (8 atoms, 5×5×5 k-mesh, 4 steps): 10 s on 4 vCPUs (AMD EPYC 9R45).", "r²SCAN single point with band energies, 3 runs (8 atoms, 128 k-points): from 9 s (bands at 3 k-points) to 28 s (bands at 126 k-points) on 4 vCPUs (AMD EPYC), summing to 47 s.", "r²SCAN+SOC single point with band energies (8 atoms, 75 k-points, bands at 7 k-points): 22 s on 4 vCPUs (AMD EPYC).", "r²SCAN+SOC single point with band energies (8 atoms, 75 k-points, with a search for the band edges over many further k-points): 15 s on 16 vCPUs (AMD EPYC).", "Together these used 13 vCPU-minutes."]}}